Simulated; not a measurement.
{"material": "Y₂In on Ge(111)", "family": "metallic compounds on silicon and germanium", "design": {"semiconductor": "Ge", "face": "(111)", "contact": "Y2In"}, "name": "Y₂In on Ge(111)", "semiconductor": "Ge", "semiconductor_face": "(111)", "contact": "Y2In", "contact_structure": "relaxed from COD 1539401", "contact_space_group": "P6_3/mmc", "spin": "none, so any magnetic order is left out", "terminating_element": null, "segregated_element": null, "method": "Periodic cells of alternating semiconductor and contact, each with two interfaces and its own orientation of the contact, which takes the strain. The learned potential PET-MAD chose each cell's endings and arrangement. Our DFT code then relaxed all but the semiconductor's middle in r²SCAN (PAW, 480 eV). A barrier joins r²SCAN's Fermi level to the bulk's HSE06 band edges through the electrostatic potential in that middle, with spin–orbit coupling in the valence edge. It and the interface energy are means of the cell's two interfaces. The interface energy is against the bulk semiconductor and the strained contact, whose strain energy is the learned potential's, at the chemical potentials given, which are in the middle of any range that is left free, and against the pure element for any added atoms. That with no reservoir has each cell at the potentials that favour it least, of those that the two crystals allow. A relaxation has settled once its forces are under 0.12 eV/Å and the next step promises under 0.03 eV, or once they are under 0.35 eV/Å and two steps have gained under 0.03 eV.", "check_against_measurements": {"summary": "This method failed its comparison with measurements on such contacts. Against published barriers of 12 compound contacts on Si and Ge, half of them sputtered nitrides and most with one reading, it was 0.30 eV off (root mean square). The difference between two contacts was 0.36 eV off, which is worse than the 0.26 eV of predicting none, and had the right sign in only 7 of 18 pairs that differ by 0.2 eV or more. Three of the nitrides, including the worst miss, had an amorphous layer at the interface, which the calculation lacks, but it fails without them too. SiGe and interface energies are unchecked. So these values are this method's, and aren't known to be a real contact's.", "properties": {}}, "known_limit": "In the comparison with measurements, six of the seven contacts on Ge whose electron barriers were calculated under 0.35 eV measure 0.49 to 0.60 eV. So a low calculated electron barrier on Ge, or a high one for holes, is probably not a real contact's.", "notes": ["every interface is clean and at 0 K; the search lets the outer 3 to 4 Å of each crystal mix, which for a reactive metal can take up most or all of the contact, as that may be only 11 Å thick", "the search is short and can miss the lowest arrangement, and the barriers have no image lowering or band bending", "the k-mesh is shifted to leave out the zone's centre, so states at a band's very edge aren't sampled; a negative barrier means that the Fermi level lies in the band, and its size is rough", "VASP supplied the band edges' small steps from the k-mesh to the true extrema, and the spin–orbit shift"], "caution": "Some of these results are doubtful; see the notes after them.", "electron_barrier_eV": 0.41, "hole_barrier_eV": 0.25, "hse06_band_gap_eV": 0.65, "interface_energy_J_per_m2": -1.08, "interface_energy_with_no_reservoir_J_per_m2": -0.83, "values_are": "means over the cells", "cells_without_a_result": 0, "barrier_standard_error_eV": 0.1, "barrier_standard_error_is": "from the 0.14 eV by which such a contact's cells usually scatter", "chemical_potentials_against_the_elements_eV": {"Ge": 0.0, "Y": -0.38, "In": -0.76}, "cells": [{"contact_face": "(0001)", "contact_strains_percent": [-1.5, -1.5], "area_angstrom2": 97.6, "formula": "Ge111In20Y48", "electron_barrier_eV": 0.4, "hole_barrier_eV": 0.25, "interface_energy_J_per_m2": -1.15, "rough_electron_barriers_at_the_semiconductors_upper_and_lower_faces_from_the_field_in_its_middle_eV": [0.27, 0.53], "depth_of_the_deepest_atom_whose_bonding_differs_from_the_bulks_angstrom": 4.1, "k_mesh": [4, 4, 1], "largest_force_eV_per_angstrom": 0.066, "relaxation_settled": true, "thickest_mixed_layer_angstrom": 5.8, "contact_atoms": 68, "contact_atoms_over_3.6_angstrom_from_the_semiconductors": 32, "structure_from_the_learned_potential": {"lattice_angstrom": [[-2.007, 10.427, 0.0], [-8.027, -6.951, 0.0], [-3.44, 0.443, 45.268]], "species": ["Ge", "In", "In", "In", "In", "Y", "Y", "Y", "Ge", "Ge", "Y", "Y", "Y", "Y", "Ge", "Y", "Ge", "Ge", "Ge", "Y", "Ge", "Ge", "Ge", "Ge", "Ge", "Ge", "Y", "Ge", "Ge", "Ge", "Ge", "Ge", "Ge", "Ge", "Ge", "Ge", "Ge", "Ge", "Ge", "Ge", "Ge", "Ge", "Ge", "Ge", "Ge", "Ge", "Ge", "Ge", "Ge", "Ge", "Ge", "Ge", "Ge", "Ge", "Ge", "Ge", "Ge", "Ge", "Ge", "Ge", "Ge", "Ge", "Ge", "Ge", "Ge", "Ge", "Ge", "Ge", "Ge", "Ge", "Ge", "Ge", "Ge", "Ge", "Ge", "Ge", "Ge", "Ge", "Ge", "Ge", "Ge", "Ge", "Ge", "Ge", "Ge", "Ge", "Ge", "Ge", "Ge", "Ge", "Ge", "Ge", "Ge", "Ge", "Ge", "Ge", "Ge", "Ge", "Ge", "Ge", "Ge", "Ge", "Ge", "Ge", "Ge", "Ge", "Ge", "Ge", "Ge", "Ge", "Ge", "Y", "Y", "Ge", "Ge", "Ge", "Ge", "Ge", "Y", "Ge", "Ge", "Y", "Ge", "Ge", "Ge", "Y", "Y", "Y", "Y", "Y", "Ge", "Ge", "Ge", "Y", "In", "In", "Ge", "In", "In", "Y", "Y", "Y", "Y", "In", "In", "In", "In", "Y", "Y", "Y", "Y", "Y", "Y", "Y", "Y", "In", "In", "In", "In", "Y", "Y", "Y", "Y", "Y", "Y", "Y", "Y", "In", "In", "In", "In", "Y", "Y", "Y", "Y", "Y", "Y", "Y", "Y"], "cartesian_positions_angstrom": [[-6.423, -4.931, -16.44], [-7.936, 0.117, -16.029], [-3.649, 3.914, -15.939], [-2.955, -1.412, -15.825], [-1.802, 1.5, -15.185], [-6.006, -2.231, -15.751], [-2.778, 6.85, -15.534], [-6.727, 3.147, -15.62], [-5.616, 0.464, -14.824], [-9.229, 2.192, -14.501], [-1.312, 4.334, -13.529], [-6.949, -5.397, -13.617], [-4.147, 2.174, -13.239], [-5.634, 6.601, -13.407], [-4.514, -0.938, -13.03], [-1.528, -0.827, -12.816], [-6.278, 3.936, -12.788], [-2.695, 6.62, -12.572], [-6.542, -2.416, -12.739], [-7.712, 0.551, -12.53], [-1.949, 2.518, -11.143], [-5.91, -4.198, -11.048], [-4.376, 7.531, -10.968], [-7.974, -5.965, -10.973], [-4.075, 0.803, -10.82], [-6.258, 2.409, -10.84], [-4.09, 4.618, -10.697], [-7.994, 0.011, -9.087], [-1.956, 3.413, -8.694], [-6.029, -3.489, -8.664], [-3.948, 7.045, -8.602], [0.004, 0.071, -8.651], [-6.066, 3.395, -8.538], [-4.037, 0.054, -8.492], [-8.028, -2.214, -7.876], [-1.848, 8.115, -7.866], [-4.021, -2.321, -7.811], [-3.983, 4.624, -7.778], [-6.144, 1.062, -7.741], [-8.036, 4.66, -7.752], [-1.996, 1.163, -7.728], [-8.027, -2.317, -5.325], [-2.007, 8.11, -5.325], [-6.02, 1.158, -5.325], [-8.027, 4.634, -5.325], [-2.007, 1.158, -5.325], [-4.013, 4.634, -5.325], [-4.013, -2.317, -5.325], [-6.02, -1.158, -4.506], [-8.027, 2.317, -4.506], [-4.013, 2.317, -4.506], [-6.02, 5.793, -4.506], [-8.027, -4.634, -4.506], [-2.007, 5.793, -4.506], [-2.007, -1.158, -4.506], [-6.02, -1.158, -2.048], [-8.027, 2.317, -2.048], [-4.013, 2.317, -2.048], [-6.02, 5.793, -2.048], [-8.027, -4.634, -2.048], [-2.007, 5.793, -2.048], [-2.007, -1.158, -2.048], [-4.013, 0.0, -1.229], [-6.02, 3.476, -1.229], [-2.007, 3.476, -1.229], [-4.013, 6.951, -1.229], [-6.02, -3.476, -1.229], [-8.027, 0.0, -1.229], [-2.007, 10.427, -1.229], [-4.013, 0.0, 1.229], [-6.02, 3.476, 1.229], [-2.007, 3.476, 1.229], [-4.013, 6.951, 1.229], [-6.02, -3.476, 1.229], [-8.027, 0.0, 1.229], [0.0, 0.0, 1.229], [-2.007, 1.158, 2.048], [-4.013, 4.634, 2.048], [-8.027, -2.317, 2.048], [-2.007, 8.11, 2.048], [-4.013, -2.317, 2.048], [-6.02, 1.158, 2.048], [-8.027, 4.634, 2.048], [-2.007, 1.158, 4.506], [-4.013, 4.634, 4.506], [-8.027, -2.317, 4.506], [-2.007, 8.11, 4.506], [-4.013, -2.317, 4.506], [-6.02, 1.158, 4.506], [-8.027, 4.634, 4.506], [-8.027, -4.634, 5.325], [-2.007, 5.793, 5.325], [-6.02, -1.158, 5.325], [-8.027, 2.317, 5.325], [-2.007, -1.158, 5.325], [-4.013, 2.317, 5.325], [-6.02, 5.793, 5.325], [-1.96, -1.153, 7.739], [-6.104, -1.15, 7.784], [-8.141, -4.658, 7.757], [-3.98, 2.392, 7.769], [-6.054, 5.75, 7.799], [-1.998, 5.756, 7.806], [-7.983, 2.319, 7.854], [-3.927, 0.06, 8.516], [-6.115, -3.6, 8.584], [-10.019, 3.476, 8.672], [-4.168, 7.04, 8.703], [-5.943, 3.476, 8.767], [-2.026, 3.372, 8.904], [-8.056, 0.057, 8.896], [-5.64, -1.41, 10.6], [-2.401, 5.697, 10.649], [-2.994, 0.049, 10.835], [-6.702, -4.312, 10.976], [-8.053, -6.476, 11.136], [-5.17, 3.641, 11.205], [-4.896, 7.527, 11.189], [-7.917, 1.457, 11.612], [-8.111, -2.307, 11.888], [-4.884, 1.244, 12.175], [-2.037, 2.449, 12.491], [-7.268, 4.296, 12.565], [-2.742, 7.745, 12.715], [-6.382, -0.637, 13.281], [-6.11, -3.554, 13.7], [-4.628, 5.465, 13.529], [-3.419, -1.166, 13.528], [-9.654, 3.351, 14.007], [-9.106, -1.248, 14.482], [-8.44, -4.19, 15.232], [-7.689, 1.298, 14.591], [-2.893, 3.689, 15.189], [-5.021, 1.884, 15.418], [-3.161, 7.88, 15.706], [-6.972, 4.345, 15.746], [-3.924, -3.288, 15.557], [-2.174, 0.819, 15.345], [-6.103, -1.036, 16.014], [-6.509, -3.842, 17.287], [-3.295, -0.987, 17.431], [-8.431, 1.402, 17.33], [-4.284, 5.294, 17.213], [-4.149, -3.345, 19.41], [-8.163, -6.732, 19.225], [-4.976, 1.911, 18.971], [-9.176, -1.547, 19.156], [-6.159, -0.934, 19.386], [-1.986, 2.58, 17.922], [-7.065, 4.162, 19.339], [-3.17, 7.702, 19.634], [-7.467, -3.96, 20.762], [-2.962, 0.004, 20.79], [-8.2, 1.403, 20.888], [-3.865, 4.506, 20.738], [-6.129, -0.969, 22.665], [-2.114, 2.527, 22.734], [-7.134, 4.264, 22.638], [-3.125, 7.758, 22.832], [-4.097, -3.282, 22.552], [-8.125, -6.755, 22.806], [-5.158, 1.931, 22.535], [-9.159, -1.499, 22.666], [-7.073, -3.752, 24.3], [-3.216, -0.404, 24.391], [-8.09, 1.302, 24.394], [-4.141, 4.83, 24.376], [-4.158, -3.256, 26.067], [-8.094, -6.818, 26.093], [-5.116, 1.929, 25.868], [-9.164, -1.504, 26.049], [-6.174, -0.978, 26.122], [-2.007, 2.493, 25.983], [-7.146, 4.291, 25.962], [-3.172, 7.726, 26.166], [-7.061, -3.88, 27.884], [-3.466, 0.073, 28.196], [-7.809, 1.516, 27.949], [-4.27, 4.289, 27.994]]}, "structure_relaxed_in_r2scan": {"lattice_angstrom": [[-2.007, 10.427, 0.0], [-8.027, -6.951, 0.0], [-3.487, 0.44, 45.283]], "species": ["Ge", "In", "In", "In", "In", "Y", "Y", "Y", "Ge", "Ge", "Y", "Y", "Y", "Y", "Ge", "Y", "Ge", "Ge", "Ge", "Y", "Ge", "Ge", "Ge", "Ge", "Ge", "Ge", "Y", "Ge", "Ge", "Ge", "Ge", "Ge", "Ge", "Ge", "Ge", "Ge", "Ge", "Ge", "Ge", "Ge", "Ge", "Ge", "Ge", "Ge", "Ge", "Ge", "Ge", "Ge", "Ge", "Ge", "Ge", "Ge", "Ge", "Ge", "Ge", "Ge", "Ge", "Ge", "Ge", "Ge", "Ge", "Ge", "Ge", "Ge", "Ge", "Ge", "Ge", "Ge", "Ge", "Ge", "Ge", "Ge", "Ge", "Ge", "Ge", "Ge", "Ge", "Ge", "Ge", "Ge", "Ge", "Ge", "Ge", "Ge", "Ge", "Ge", "Ge", "Ge", "Ge", "Ge", "Ge", "Ge", "Ge", "Ge", "Ge", "Ge", "Ge", "Ge", "Ge", "Ge", "Ge", "Ge", "Ge", "Ge", "Ge", "Ge", "Ge", "Ge", "Ge", "Ge", "Ge", "Y", "Y", "Ge", "Ge", "Ge", "Ge", "Ge", "Y", "Ge", "Ge", "Y", "Ge", "Ge", "Ge", "Y", "Y", "Y", "Y", "Y", "Ge", "Ge", "Ge", "Y", "In", "In", "Ge", "In", "In", "Y", "Y", "Y", "Y", "In", "In", "In", "In", "Y", "Y", "Y", "Y", "Y", "Y", "Y", "Y", "In", "In", "In", "In", "Y", "Y", "Y", "Y", "Y", "Y", "Y", "Y", "In", "In", "In", "In", "Y", "Y", "Y", "Y", "Y", "Y", "Y", "Y"], "cartesian_positions_angstrom": [[-6.469, -4.918, -16.464], [-7.88, 0.172, -16.02], [-3.606, 3.923, -15.942], [-2.916, -1.447, -15.898], [-1.765, 1.473, -15.175], [-5.96, -2.225, -15.747], [-2.756, 6.831, -15.508], [-6.666, 3.167, -15.578], [-5.531, 0.459, -14.817], [-9.184, 2.172, -14.478], [-1.267, 4.288, -13.497], [-6.897, -5.412, -13.641], [-4.096, 2.208, -13.232], [-5.642, 6.579, -13.358], [-4.49, -0.91, -12.948], [-1.508, -0.834, -12.837], [-6.275, 3.866, -12.801], [-2.678, 6.596, -12.584], [-6.497, -2.413, -12.751], [-7.675, 0.534, -12.456], [-1.983, 2.553, -11.058], [-5.938, -4.207, -11.037], [-4.341, 7.575, -10.959], [-8.026, -5.934, -10.98], [-4.129, 0.843, -10.793], [-6.276, 2.428, -10.809], [-4.129, 4.642, -10.67], [-8.012, -0.008, -9.072], [-1.986, 3.406, -8.644], [-6.052, -3.491, -8.656], [-3.961, 7.046, -8.605], [-0.01, 0.067, -8.646], [-6.092, 3.389, -8.515], [-4.058, 0.044, -8.481], [-8.047, -2.226, -7.866], [-1.863, 8.104, -7.866], [-4.035, -2.336, -7.814], [-4.01, 4.621, -7.772], [-6.154, 1.054, -7.735], [-8.054, 4.657, -7.751], [-2.01, 1.144, -7.726], [-8.027, -2.317, -5.325], [-2.007, 8.11, -5.325], [-6.02, 1.158, -5.325], [-8.027, 4.634, -5.325], [-2.007, 1.158, -5.325], [-4.013, 4.634, -5.325], [-4.013, -2.317, -5.325], [-6.02, -1.158, -4.506], [-8.027, 2.317, -4.506], [-4.013, 2.317, -4.506], [-6.02, 5.793, -4.506], [-8.027, -4.634, -4.506], [-2.007, 5.793, -4.506], [-2.007, -1.158, -4.506], [-6.02, -1.158, -2.048], [-8.027, 2.317, -2.048], [-4.013, 2.317, -2.048], [-6.02, 5.793, -2.048], [-8.027, -4.634, -2.048], [-2.007, 5.793, -2.048], [-2.007, -1.158, -2.048], [-4.013, 0.0, -1.229], [-6.02, 3.476, -1.229], [-2.007, 3.476, -1.229], [-4.013, 6.951, -1.229], [-6.02, -3.476, -1.229], [-8.027, 0.0, -1.229], [-2.007, 10.427, -1.229], [-4.013, 0.0, 1.229], [-6.02, 3.476, 1.229], [-2.007, 3.476, 1.229], [-4.013, 6.951, 1.229], [-6.02, -3.476, 1.229], [-8.027, 0.0, 1.229], [0.0, 0.0, 1.229], [-2.007, 1.158, 2.048], [-4.013, 4.634, 2.048], [-8.027, -2.317, 2.048], [-2.007, 8.11, 2.048], [-4.013, -2.317, 2.048], [-6.02, 1.158, 2.048], [-8.027, 4.634, 2.048], [-2.007, 1.158, 4.506], [-4.013, 4.634, 4.506], [-8.027, -2.317, 4.506], [-2.007, 8.11, 4.506], [-4.013, -2.317, 4.506], [-6.02, 1.158, 4.506], [-8.027, 4.634, 4.506], [-8.027, -4.634, 5.325], [-2.007, 5.793, 5.325], [-6.02, -1.158, 5.325], [-8.027, 2.317, 5.325], [-2.007, -1.158, 5.325], [-4.013, 2.317, 5.325], [-6.02, 5.793, 5.325], [-1.988, -1.152, 7.732], [-6.116, -1.14, 7.791], [-8.141, -4.636, 7.758], [-3.985, 2.4, 7.756], [-6.054, 5.764, 7.79], [-1.998, 5.748, 7.807], [-8.006, 2.291, 7.852], [-3.938, 0.085, 8.497], [-6.109, -3.604, 8.612], [-10.041, 3.476, 8.617], [-4.142, 7.035, 8.672], [-5.961, 3.476, 8.718], [-2.035, 3.364, 8.912], [-8.066, 0.046, 8.918], [-5.528, -1.429, 10.604], [-2.341, 5.658, 10.668], [-3.106, 0.215, 10.832], [-6.734, -4.424, 10.975], [-8.203, -6.558, 11.073], [-5.209, 3.765, 11.136], [-4.858, 7.204, 11.134], [-7.854, 1.47, 11.63], [-8.018, -2.37, 11.842], [-4.907, 1.375, 12.18], [-2.015, 2.488, 12.474], [-7.282, 4.361, 12.512], [-2.682, 7.73, 12.688], [-6.315, -0.658, 13.265], [-6.103, -3.565, 13.725], [-4.578, 5.41, 13.527], [-3.335, -1.203, 13.396], [-9.66, 3.392, 13.924], [-9.029, -1.278, 14.386], [-8.443, -4.202, 15.239], [-7.746, 1.371, 14.6], [-2.856, 3.686, 15.187], [-4.994, 1.865, 15.28], [-3.098, 7.85, 15.68], [-7.004, 4.239, 15.78], [-3.875, -3.243, 15.492], [-2.17, 0.784, 15.301], [-6.086, -1.024, 15.994], [-6.45, -3.866, 17.274], [-3.276, -1.02, 17.4], [-8.339, 1.392, 17.33], [-4.343, 5.278, 17.182], [-4.127, -3.339, 19.412], [-8.135, -6.751, 19.163], [-4.978, 1.898, 18.925], [-9.138, -1.568, 19.097], [-6.135, -0.939, 19.411], [-1.997, 2.55, 17.888], [-7.037, 4.158, 19.365], [-3.133, 7.682, 19.557], [-7.48, -3.993, 20.752], [-2.919, -0.012, 20.781], [-8.197, 1.398, 20.876], [-3.83, 4.512, 20.722], [-6.118, -0.972, 22.674], [-2.115, 2.512, 22.707], [-7.122, 4.267, 22.657], [-3.098, 7.747, 22.818], [-4.074, -3.274, 22.538], [-8.104, -6.762, 22.839], [-5.158, 1.929, 22.551], [-9.134, -1.514, 22.704], [-7.031, -3.768, 24.303], [-3.195, -0.409, 24.386], [-8.068, 1.299, 24.406], [-4.156, 4.827, 24.376], [-4.127, -3.28, 26.093], [-8.107, -6.805, 26.172], [-5.118, 1.926, 25.889], [-9.172, -1.507, 26.078], [-6.165, -1.01, 26.08], [-2.002, 2.51, 25.985], [-7.164, 4.286, 25.945], [-3.153, 7.727, 26.159], [-7.088, -3.871, 27.92], [-3.49, 0.043, 28.218], [-7.804, 1.486, 27.96], [-4.295, 4.284, 28.022]]}}, {"contact_face": "(10-10)", "contact_strains_percent": [2.6, -0.7], "area_angstrom2": 111.6, "formula": "Ge117In18Y45", "electron_barrier_eV": 0.41, "hole_barrier_eV": 0.24, "interface_energy_J_per_m2": -1.0, "rough_electron_barriers_at_the_semiconductors_upper_and_lower_faces_from_the_field_in_its_middle_eV": [0.3, 0.52], "k_mesh": [4, 2, 1], "largest_force_eV_per_angstrom": 0.09, "relaxation_settled": true, "thickest_mixed_layer_angstrom": 3.8, "contact_atoms": 63, "contact_atoms_over_3.6_angstrom_from_the_semiconductors": 27, "structure_from_the_learned_potential": {"lattice_angstrom": [[0.0, 6.951, 0.0], [-16.053, 0.0, 0.0], [-3.63, -3.09, 39.816]], "species": ["In", "In", "In", "Y", "Y", "Y", "In", "In", "In", "Y", "Ge", "Ge", "Y", "Y", "Y", "Ge", "Ge", "Y", "Ge", "Ge", "Y", "Ge", "Ge", "Ge", "Y", "Ge", "Ge", "Ge", "Y", "Ge", "Y", "Y", "Ge", "Ge", "Ge", "Ge", "Ge", "Ge", "Ge", "Ge", "Ge", "Ge", "Ge", "Ge", "Ge", "Ge", "Ge", "Ge", "Ge", "Ge", "Ge", "Ge", "Ge", "Ge", "Ge", "Ge", "Ge", "Ge", "Ge", "Ge", "Ge", "Ge", "Ge", "Ge", "Ge", "Ge", "Ge", "Ge", "Ge", "Ge", "Ge", "Ge", "Ge", "Ge", "Ge", "Ge", "Ge", "Ge", "Ge", "Ge", "Ge", "Ge", "Ge", "Ge", "Ge", "Ge", "Ge", "Ge", "Ge", "Ge", "Ge", "Ge", "Ge", "Ge", "Ge", "Ge", "Ge", "Ge", "Ge", "Ge", "Ge", "Ge", "Ge", "Ge", "Ge", "Ge", "Ge", "Ge", "Ge", "Ge", "Ge", "Ge", "Ge", "Ge", "Ge", "Ge", "Ge", "Ge", "Ge", "Ge", "Ge", "Ge", "Ge", "Ge", "Ge", "Ge", "Ge", "Ge", "Y", "Y", "Y", "Ge", "Ge", "Y", "Ge", "Y", "Y", "Y", "Y", "Ge", "Ge", "Ge", "Ge", "Y", "Y", "Ge", "Y", "In", "In", "In", "Y", "Y", "Y", "In", "In", "In", "Y", "Y", "Y", "Y", "Y", "Y", "Y", "Y", "Y", "In", "In", "In", "In", "In", "In", "Y", "Y", "Y", "Y", "Y", "Y", "Y", "Y", "Y"], "cartesian_positions_angstrom": [[-8.798, 3.506, -16.76], [-14.362, 0.577, -16.655], [-3.294, 0.54, -16.573], [-3.478, 3.978, -16.425], [-14.079, 4.47, -16.274], [-8.773, -0.053, -15.871], [-11.131, 4.66, -15.207], [-6.265, 4.586, -15.233], [-0.804, 3.781, -14.991], [-0.532, 0.113, -14.492], [-14.405, 2.29, -14.457], [-2.73, 1.992, -14.114], [-5.48, 0.9, -14.006], [-12.536, 0.05, -13.774], [-8.929, 3.109, -13.662], [-14.656, 5.064, -13.456], [-8.257, 0.16, -13.087], [-3.555, 4.573, -12.861], [-6.236, 3.407, -12.805], [-0.882, 5.261, -12.227], [-12.49, 3.436, -12.4], [-14.927, 1.367, -12.231], [-10.355, 1.173, -12.045], [-4.761, -0.068, -11.168], [-1.862, 0.992, -11.223], [-4.56, 2.473, -11.181], [-11.398, 6.088, -11.032], [-9.951, 3.827, -10.977], [-7.283, 5.301, -10.974], [-0.164, 3.338, -10.896], [-7.499, 1.771, -10.704], [-14.504, 5.879, -10.666], [-14.009, 3.469, -8.908], [-1.906, 3.432, -8.797], [-5.944, 3.425, -8.767], [-4.083, 6.889, -8.696], [-0.151, 0.027, -8.699], [-12.024, 6.846, -8.682], [-8.086, 6.861, -8.606], [-10.033, 3.455, -8.551], [-14.102, 1.17, -7.9], [-3.944, 4.565, -7.849], [-15.999, 4.618, -7.8], [-2.084, 1.18, -7.792], [-10.067, 1.106, -7.785], [-6.063, 1.118, -7.765], [-7.979, 4.559, -7.734], [-12.081, 4.58, -7.744], [-6.02, 1.158, -5.325], [-8.027, 4.634, -5.325], [-2.007, 1.158, -5.325], [-4.013, 4.634, -5.325], [-14.047, 1.158, -5.325], [0.0, 4.634, -5.325], [-10.033, 1.158, -5.325], [-12.04, 4.634, -5.325], [-4.013, 2.317, -4.506], [-6.02, 5.793, -4.506], [0.0, 2.317, -4.506], [-2.007, 5.793, -4.506], [-12.04, 2.317, -4.506], [-14.047, 5.793, -4.506], [-8.027, 2.317, -4.506], [-10.033, 5.793, -4.506], [-4.013, 2.317, -2.048], [-6.02, 5.793, -2.048], [0.0, 2.317, -2.048], [-2.007, 5.793, -2.048], [-12.04, 2.317, -2.048], [-14.047, 5.793, -2.048], [-8.027, 2.317, -2.048], [-10.033, 5.793, -2.048], [-2.007, 3.476, -1.229], [-4.013, 6.951, -1.229], [-14.047, 3.476, -1.229], [0.0, 6.951, -1.229], [-10.033, 3.476, -1.229], [-12.04, 6.951, -1.229], [-6.02, 3.476, -1.229], [-8.027, 6.951, -1.229], [-2.007, 3.476, 1.229], [-4.013, 6.951, 1.229], [-14.047, 3.476, 1.229], [0.0, 6.951, 1.229], [-10.033, 3.476, 1.229], [-12.04, 6.951, 1.229], [-6.02, 3.476, 1.229], [-8.027, 6.951, 1.229], [0.0, 4.634, 2.048], [-2.007, 1.158, 2.048], [-12.04, 4.634, 2.048], [-14.047, 1.158, 2.048], [-8.027, 4.634, 2.048], [-10.033, 1.158, 2.048], [-4.013, 4.634, 2.048], [-6.02, 1.158, 2.048], [0.0, 4.634, 4.506], [-2.007, 1.158, 4.506], [-12.04, 4.634, 4.506], [-14.047, 1.158, 4.506], [-8.027, 4.634, 4.506], [-10.033, 1.158, 4.506], [-4.013, 4.634, 4.506], [-6.02, 1.158, 4.506], [-14.047, 5.793, 5.325], [0.0, 2.317, 5.325], [-10.033, 5.793, 5.325], [-12.04, 2.317, 5.325], [-6.02, 5.793, 5.325], [-8.027, 2.317, 5.325], [-2.007, 5.793, 5.325], [-4.013, 2.317, 5.325], [-11.999, 2.405, 7.818], [-6.066, 5.803, 7.793], [-8.192, 2.197, 7.753], [-13.996, 5.826, 7.784], [-2.064, 5.753, 7.814], [-9.877, 5.706, 7.83], [-16.018, 2.307, 7.757], [-4.031, 2.315, 7.819], [-10.007, 3.442, 8.91], [-6.25, 3.409, 8.543], [-11.861, 0.002, 8.625], [-4.089, 6.986, 8.779], [-14.054, 3.577, 8.713], [-1.903, 3.427, 8.797], [-16.085, 6.888, 8.657], [-7.965, 6.926, 8.898], [-1.879, 0.891, 10.7], [-4.202, 4.377, 10.275], [-14.029, 1.182, 10.215], [-6.879, 3.474, 10.993], [-11.59, 2.495, 11.744], [-8.944, 1.416, 11.345], [-11.502, -0.131, 11.17], [-5.571, 0.802, 11.427], [-13.505, 4.511, 11.54], [-1.115, 4.287, 11.748], [-9.565, 4.68, 11.799], [-3.455, 6.014, 12.603], [-3.476, 2.515, 12.639], [-15.372, 2.286, 12.489], [-15.417, 6.458, 12.433], [-5.832, 4.314, 13.568], [-13.035, 0.724, 13.7], [-8.388, 2.755, 13.959], [-1.291, 0.895, 14.055], [-7.576, 0.057, 14.044], [-12.117, 3.99, 14.345], [-2.318, 4.388, 14.648], [-4.484, 0.749, 15.019], [-15.2, 4.322, 14.868], [-9.455, 4.849, 15.652], [-15.065, 0.834, 16.162], [-10.169, 1.187, 15.59], [-4.501, 3.788, 16.392], [-1.468, 2.575, 17.347], [-7.313, 2.426, 16.724], [-12.515, 2.566, 17.32], [-1.949, 6.106, 17.308], [-6.654, 6.008, 17.199], [-12.472, 6.015, 16.896], [-15.107, 0.371, 19.178], [-4.476, 1.297, 18.64], [-9.668, 0.589, 18.736], [-14.996, 4.245, 18.321], [-4.229, 4.628, 19.084], [-9.88, 4.246, 18.715], [-1.824, 1.052, 20.37], [-7.038, 0.846, 20.296], [-12.29, 1.254, 20.278], [-1.386, 4.528, 20.274], [-7.141, 4.286, 20.172], [-12.57, 4.874, 20.426], [-4.433, 2.722, 21.853], [-9.831, 2.658, 21.736], [-14.916, 2.614, 21.708], [-4.349, 6.176, 21.769], [-9.703, 6.058, 22.103], [-15.254, 5.959, 22.815]]}, "structure_relaxed_in_r2scan": {"lattice_angstrom": [[0.0, 6.951, 0.0], [-16.053, 0.0, 0.0], [-3.612, -3.082, 39.807]], "species": ["In", "In", "In", "Y", "Y", "Y", "In", "In", "In", "Y", "Ge", "Ge", "Y", "Y", "Y", "Ge", "Ge", "Y", "Ge", "Ge", "Y", "Ge", "Ge", "Ge", "Y", "Ge", "Ge", "Ge", "Y", "Ge", "Y", "Y", "Ge", "Ge", "Ge", "Ge", "Ge", "Ge", "Ge", "Ge", "Ge", "Ge", "Ge", "Ge", "Ge", "Ge", "Ge", "Ge", "Ge", "Ge", "Ge", "Ge", "Ge", "Ge", "Ge", "Ge", "Ge", "Ge", "Ge", "Ge", "Ge", "Ge", "Ge", "Ge", "Ge", "Ge", "Ge", "Ge", "Ge", "Ge", "Ge", "Ge", "Ge", "Ge", "Ge", "Ge", "Ge", "Ge", "Ge", "Ge", "Ge", "Ge", "Ge", "Ge", "Ge", "Ge", "Ge", "Ge", "Ge", "Ge", "Ge", "Ge", "Ge", "Ge", "Ge", "Ge", "Ge", "Ge", "Ge", "Ge", "Ge", "Ge", "Ge", "Ge", "Ge", "Ge", "Ge", "Ge", "Ge", "Ge", "Ge", "Ge", "Ge", "Ge", "Ge", "Ge", "Ge", "Ge", "Ge", "Ge", "Ge", "Ge", "Ge", "Ge", "Ge", "Ge", "Ge", "Ge", "Y", "Y", "Y", "Ge", "Ge", "Y", "Ge", "Y", "Y", "Y", "Y", "Ge", "Ge", "Ge", "Ge", "Y", "Y", "Ge", "Y", "In", "In", "In", "Y", "Y", "Y", "In", "In", "In", "Y", "Y", "Y", "Y", "Y", "Y", "Y", "Y", "Y", "In", "In", "In", "In", "In", "In", "Y", "Y", "Y", "Y", "Y", "Y", "Y", "Y", "Y"], "cartesian_positions_angstrom": [[-8.815, 3.524, -16.694], [-14.395, 0.549, -16.634], [-3.284, 0.524, -16.541], [-3.484, 3.964, -16.384], [-14.088, 4.436, -16.292], [-8.798, -0.018, -15.838], [-11.171, 4.629, -15.164], [-6.274, 4.583, -15.181], [-0.814, 3.806, -15.015], [-0.524, 0.1, -14.431], [-14.429, 2.29, -14.475], [-2.727, 1.991, -14.111], [-5.511, 0.872, -14.006], [-12.567, 0.052, -13.769], [-8.996, 3.133, -13.562], [-14.659, 5.045, -13.444], [-8.215, 0.08, -13.072], [-3.556, 4.547, -12.836], [-6.273, 3.378, -12.793], [-0.894, 5.255, -12.218], [-12.528, 3.384, -12.286], [-14.934, 1.394, -12.219], [-10.337, 1.088, -12.139], [-4.725, -0.05, -11.121], [-1.856, 1.03, -11.171], [-4.575, 2.462, -11.206], [-11.448, 6.087, -11.027], [-9.963, 4.027, -10.976], [-7.242, 5.298, -10.924], [-0.191, 3.376, -10.882], [-7.557, 1.777, -10.679], [-14.496, 5.898, -10.664], [-13.968, 3.476, -8.908], [-1.917, 3.444, -8.807], [-5.966, 3.418, -8.741], [-4.094, 6.888, -8.661], [-0.133, 0.038, -8.691], [-12.028, 6.852, -8.672], [-8.076, 6.854, -8.587], [-10.043, 3.461, -8.586], [-14.107, 1.178, -7.887], [-3.954, 4.551, -7.847], [-15.991, 4.612, -7.818], [-2.078, 1.182, -7.798], [-10.059, 1.105, -7.798], [-6.066, 1.116, -7.754], [-8.005, 4.542, -7.734], [-12.068, 4.571, -7.739], [-6.02, 1.158, -5.325], [-8.027, 4.634, -5.325], [-2.007, 1.158, -5.325], [-4.013, 4.634, -5.325], [-14.047, 1.158, -5.325], [0.0, 4.634, -5.325], [-10.033, 1.158, -5.325], [-12.04, 4.634, -5.325], [-4.013, 2.317, -4.506], [-6.02, 5.793, -4.506], [0.0, 2.317, -4.506], [-2.007, 5.793, -4.506], [-12.04, 2.317, -4.506], [-14.047, 5.793, -4.506], [-8.027, 2.317, -4.506], [-10.033, 5.793, -4.506], [-4.013, 2.317, -2.048], [-6.02, 5.793, -2.048], [0.0, 2.317, -2.048], [-2.007, 5.793, -2.048], [-12.04, 2.317, -2.048], [-14.047, 5.793, -2.048], [-8.027, 2.317, -2.048], [-10.033, 5.793, -2.048], [-2.007, 3.476, -1.229], [-4.013, 6.951, -1.229], [-14.047, 3.476, -1.229], [0.0, 6.951, -1.229], [-10.033, 3.476, -1.229], [-12.04, 6.951, -1.229], [-6.02, 3.476, -1.229], [-8.027, 6.951, -1.229], [-2.007, 3.476, 1.229], [-4.013, 6.951, 1.229], [-14.047, 3.476, 1.229], [0.0, 6.951, 1.229], [-10.033, 3.476, 1.229], [-12.04, 6.951, 1.229], [-6.02, 3.476, 1.229], [-8.027, 6.951, 1.229], [0.0, 4.634, 2.048], [-2.007, 1.158, 2.048], [-12.04, 4.634, 2.048], [-14.047, 1.158, 2.048], [-8.027, 4.634, 2.048], [-10.033, 1.158, 2.048], [-4.013, 4.634, 2.048], [-6.02, 1.158, 2.048], [0.0, 4.634, 4.506], [-2.007, 1.158, 4.506], [-12.04, 4.634, 4.506], [-14.047, 1.158, 4.506], [-8.027, 4.634, 4.506], [-10.033, 1.158, 4.506], [-4.013, 4.634, 4.506], [-6.02, 1.158, 4.506], [-14.047, 5.793, 5.325], [0.0, 2.317, 5.325], [-10.033, 5.793, 5.325], [-12.04, 2.317, 5.325], [-6.02, 5.793, 5.325], [-8.027, 2.317, 5.325], [-2.007, 5.793, 5.325], [-4.013, 2.317, 5.325], [-11.974, 2.406, 7.801], [-6.064, 5.8, 7.784], [-8.166, 2.187, 7.747], [-13.994, 5.82, 7.778], [-2.064, 5.754, 7.802], [-9.875, 5.706, 7.804], [-15.992, 2.31, 7.759], [-4.011, 2.322, 7.826], [-9.98, 3.445, 8.883], [-6.226, 3.409, 8.531], [-11.855, -0.002, 8.591], [-4.073, 6.956, 8.754], [-14.014, 3.56, 8.712], [-1.885, 3.432, 8.795], [-16.089, 6.887, 8.637], [-7.972, 6.907, 8.894], [-1.864, 0.881, 10.719], [-4.186, 4.358, 10.307], [-14.034, 1.14, 10.194], [-6.886, 3.48, 10.967], [-11.565, 2.42, 11.774], [-8.92, 1.39, 11.358], [-11.492, -0.116, 11.135], [-5.517, 0.83, 11.425], [-13.519, 4.466, 11.584], [-1.131, 4.279, 11.77], [-9.617, 4.605, 11.737], [-3.448, 6.051, 12.594], [-3.464, 2.493, 12.68], [-15.393, 2.256, 12.454], [-15.416, 6.452, 12.41], [-5.83, 4.31, 13.54], [-13.077, 0.743, 13.717], [-8.426, 2.756, 13.961], [-1.263, 0.88, 14.074], [-7.558, 0.086, 14.059], [-12.114, 3.959, 14.377], [-2.306, 4.502, 14.66], [-4.452, 0.701, 15.036], [-15.194, 4.346, 14.869], [-9.458, 4.855, 15.614], [-15.04, 0.932, 16.184], [-10.154, 1.163, 15.575], [-4.513, 3.802, 16.351], [-1.487, 2.579, 17.283], [-7.314, 2.441, 16.765], [-12.477, 2.587, 17.316], [-1.918, 6.117, 17.366], [-6.714, 6.023, 17.205], [-12.534, 6.041, 16.9], [-15.11, 0.395, 19.171], [-4.474, 1.282, 18.6], [-9.671, 0.639, 18.762], [-15.004, 4.246, 18.291], [-4.254, 4.589, 19.075], [-9.9, 4.282, 18.726], [-1.849, 1.021, 20.352], [-7.023, 0.862, 20.318], [-12.295, 1.216, 20.311], [-1.388, 4.454, 20.274], [-7.17, 4.341, 20.215], [-12.594, 4.859, 20.448], [-4.438, 2.715, 21.839], [-9.848, 2.668, 21.788], [-14.897, 2.619, 21.771], [-4.329, 6.17, 21.767], [-9.738, 6.081, 22.064], [-15.29, 5.962, 22.815]]}}], "notes_on_the_results": {"notes": ["at electron barriers under 0.28 eV the Fermi level is inside r²SCAN's own conduction band, whose electrons may hold the barrier up", "in all of its cells the two crystals have mixed, so the interface isn't abrupt: the barrier there is that of the mixed layer found, and not of the contact's own crystal and face, and the interface energy includes the heat of that reaction, as far as this thin cell and short search let it go", "the search could add or remove atoms at the chemical potentials given, as if from a reservoir, and the interface energy includes what that gained; had the two crystals been their only source, with pure elements left over, the same cells would give −0.83 J/m², or less if those elements reacted in turn"]}, "run_times": ["structure search with the learned potential PET-MAD, 2 runs (179 to 180 atoms): 787 to 818 s each on 16 vCPUs (AMD EPYC).", "r²SCAN relaxation in our DFT code, 2 runs (179 to 180 atoms): 109 to 366 s each on 60 vCPUs (AMD EPYC, Intel Xeon).", "r²SCAN single point in our DFT code (179 atoms): 680 s on 60 vCPUs (AMD EPYC).", "r²SCAN single point in our DFT code (180 atoms): 301 s on 60 vCPUs (AMD EPYC)."]}